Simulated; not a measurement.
{"defect": "interstitial O", "place": "4.3 Å into the amorphous InGaZn₄O₇ from interface 1, amorphous InGaZn₄O₇ under amorphous Al₂O₃", "stack": "amorphous Al₂O₃ on amorphous InGaZn₄O₇", "series": ["interstitial O in a stack of amorphous Al₂O₃ on amorphous InGaZn₄O₇, by its depth at interface 1, amorphous InGaZn₄O₇ under amorphous Al₂O₃"], "model": "The clean cell has 273 atoms and is 11.0 × 11.0 Å in the plane. It repeats 14 Å of amorphous InGaZn₄O₇ and 11 Å of amorphous Al₂O₃, with no vacuum. The periodic stack has 14 Å of amorphous InGaZn₄O₇ and 11 Å of amorphous Al₂O₃, with two abrupt interfaces and no hydrogen. Both glasses were melted and quenched together, with walls to keep their cations from mixing, on the learned potential NEP89, and then annealed on the learned potential PET-MAD, while a restraint kept the layers from polarising along the normal. This one was chosen from 10 that r²SCAN relaxed, by their energies, gaps, built-in fields and odd coordinations. r²SCAN aged it by keeping whichever of 490 local disturbances lowered it, and relaxed its atoms and its period at a fixed area. The disorder of so small a cell leaves a built-in field of about 0.6 V/nm in the amorphous Al₂O₃, in r²SCAN. It is one model of many possible local structures.", "method": "Plane-wave PAW DFT in our DFT code, with waves that fade out about a cutoff of 510 eV and end at 561, the one k-point (¼, ¼, ¼) and 0.01 eV of Gaussian smearing. The meta-GGA r²SCAN and the screened hybrid HSE06 each relaxed all the atoms, at a fixed lattice. The learned potential PET-MAD, which knows no charge, relaxed 128 starts near this site and proposed 32 forms. Rough neutral single points, and then the relaxed states' orbitals, suggested which charges could be stable with the Fermi level between about 0.0 and 4.1 eV on HSE06's scale below. No charge past ±4 was tried, nor past ±2 in a cell that differs from the clean one only by an O atom or an added H. r²SCAN relaxed the likeliest forms, and some that were built by rule, with the charge +1, 0, −1 or −2. In each charge that it held, it also relaxed any new form among the lowest two that another learned potential found from those forms and 32 or more distortions. That search had two rounds, whose starts and forms are counted together, repeats included. The second had more and other distortions, and handed up to twice as many forms to r²SCAN. HSE06 relaxed the lowest of them and further starts, with the charge +1, 0, −1 or −2. Each charge's lowest state was then solved again, in every functional, with a free spin and a search for lower electronic states. A charge counts only if it stays at the defect. Its periodic images are removed by this study's own solution of Komsa and Pasquarello's model, with a Gaussian charge and a fitted dipole between layers of calculated permittivity, lined up at the far atoms. As a check, HSE06 relaxed each state again in a cell of twice the area, without that search. A layer's band edges are calculated apart, in the same functional on a k-mesh, and lined up by the potential at its inner atoms. They are the bulk material's, and lack a thin layer's confinement, though a monolayer's are those of the lone sheet. A crystal's have r²SCAN's shift from spin–orbit coupling, which nothing else has, and a glass's lie in the tails of its bands. No energy has vibrations or temperature.", "known_errors": "Against 10 measured levels of dangling bonds at Si and SiC under SiO₂, HSE06 was 0.58 eV off on average (28% of the gap). That failed our check, as it did no better between like cases than predicting no change. On Si its +1/0 levels were on average 0.31 eV too low (28%), and its 0/−1 levels 0.13 eV too high (12%). On SiC those of a C adatom over a second-layer C, which may not be the measured centre, were 2.01 eV too high (62%). Against 46 measured levels of main-group defects in bulk crystals, placed in the middle of such stacks' channels, HSE06 gave a value for 43, and was 0.13 eV off on average (7% of the gap). That missed our marks, but beat predicting no change between like cases. Against 24 measured levels of transition metals placed likewise, HSE06 was 0.18 eV off on average (13% of the gap). That passed our check. Against 9 measured levels in insulators, which are less surely assigned, HSE06 gave a value for 7, and was 0.54 eV off on average (8% of the insulator's calculated gap), mostly too low. That missed our marks, but beat predicting no change between like cases. Against 36 measured valence offsets at insulators, HSE06 was 0.73 eV off on average (36% of their size), mostly too low. That missed our marks, but beat predicting no change between like cases. HSE06's isotropic hyperfine couplings were a median of 22% from 9 measured ones. That missed our marks, but beat predicting no change between like cases. A 4×4 k-mesh moved r²SCAN's formation energies of seven defects by up to 0.03 eV (about 1%) in a stack on Si that is 12 Å wide, and a Si vacancy's by 0.18 eV (about 5%) in one of 11 Å. The search for forms had one round unless the method says two, and it can miss a lower one, above all in a glass. After one round, a harder search put some charge over 0.1 eV lower in r²SCAN in 18 of 70 random defects, by 0.55 eV on average (19% of those formation energies) and up to 1.3. After two, a third round did so in 8 of 50 others, by 0.47 eV on average (23% of those formation energies) and up to 1.0. A state with fewer than two unpaired electrons had our DFT code's light search for lower electronic states, and its standard one lowered none of 180 such states. In 139 defects, VASP's r²SCAN levels on the same structures differed by 0.02 eV on average (0.8% of the first layer's HSE06 gap).", "notes": ["In HSE06's charge −2 the stack has rebonded well beyond the defect, and an atom over 5 Å away has moved by over 1 Å. Its energy and levels include that rearrangement.", "In HSE06's charge 0 the added atom has displaced one of the stack's own, which leaves O96 as the interstitial. ", "A cell of twice the area moves HSE06's energy of charge −2 by +0.29 eV, so the values aren't converged to better than that.", "A level within about 1 eV of an edge of amorphous InGaZn₄O₇ may be that of a carrier which the glass traps by itself, beside the defect.", "In charge −1 it lies 1.4 Å into the amorphous InGaZn₄O₇ from interface 1, amorphous InGaZn₄O₇ under amorphous Al₂O₃.", "In charge −2 it lies 1.4 Å into the amorphous InGaZn₄O₇ from interface 1, amorphous InGaZn₄O₇ under amorphous Al₂O₃.", "In HSE06 the valence band of amorphous Al₂O₃ reaches into the gap of amorphous InGaZn₄O₇, to 0.21 eV, so a level or a Fermi level under that lies in that band."], "conventions": "Edges, levels and orbitals count from each functional's own valence edge of amorphous InGaZn₄O₇, where that layer comes nearest to the defect. A formation energy has the Fermi level there, and exchanges atoms with O₂ molecules. Atoms keep their numbers in the clean stack. The near atoms' places count from the defect's centre, with z across the layers. Each is at its periodic image nearest that, so a bond may cross the cell's edge. An IAO charge is an atom's charge in our DFT code's intrinsic atomic orbitals. A distortion includes any shift of whole layers against each other, which so small a cell can exaggerate.", "band_edges_eV": {"HSE06": {"amorphous InGaZn₄O₇": {"valence": 0.0, "conduction": 2.47}, "amorphous Al₂O₃": {"valence": 0.21, "conduction": 5.64}}, "HISS": {"amorphous InGaZn₄O₇": {"valence": 0.0, "conduction": 3.4}, "amorphous Al₂O₃": {"valence": 0.12, "conduction": 6.63}}, "TASK": {"amorphous InGaZn₄O₇": {"valence": 0.0, "conduction": 2.25}, "amorphous Al₂O₃": {"valence": 0.07, "conduction": 6.19}}, "r²SCAN": {"amorphous InGaZn₄O₇": {"valence": 0.0, "conduction": 1.32}, "amorphous Al₂O₃": {"valence": 0.15, "conduction": 4.52}}}, "lowest held charges as the Fermi level rises through the gap of amorphous InGaZn₄O₇": {"HSE06": ["0", "−2"], "HISS": ["0", "−2"], "TASK": ["0", "−2"], "r²SCAN": ["0", "−2"]}, "charge_transition_levels": [{"charges": "0/−1", "eV": {"HSE06": 2.39, "HISS": 2.93, "TASK": 1.29, "r²SCAN": 1.22}, "against amorphous InGaZn₄O₇": {"in the gap": ["HSE06", "HISS", "TASK", "r²SCAN"]}, "in_HSE06": {"both_charges_can_be_the_lowest": false, "mass_weighted_distortion_angstrom_root_u": 22.6, "note": "The two charges differ in their bonds, so the distortion and any relaxation energy include that rebonding, which may have a barrier.", "from the edges of amorphous InGaZn₄O₇, eV": {"over_valence": 2.39, "under_conduction": 0.08}, "from the edges of amorphous Al₂O₃, eV": {"over_valence": 2.18, "under_conduction": 3.25}, "eV in a cell of twice the area": 2.5}}, {"charges": "0/−2", "eV": {"HSE06": 1.59, "HISS": 2.05, "TASK": 0.68, "r²SCAN": 0.67}, "against amorphous InGaZn₄O₇": {"in the gap": ["HSE06", "HISS", "TASK", "r²SCAN"]}, "in_HSE06": {"both_charges_can_be_the_lowest": true, "mass_weighted_distortion_angstrom_root_u": 26.4, "note": "The two charges differ in their bonds, so the distortion and any relaxation energy include that rebonding, which may have a barrier.", "from the edges of amorphous InGaZn₄O₇, eV": {"over_valence": 1.59, "under_conduction": 0.89}, "from the edges of amorphous Al₂O₃, eV": {"over_valence": 1.38, "under_conduction": 4.06}, "eV in a cell of twice the area": 1.73}}, {"charges": "−1/−2", "eV": {"HSE06": 0.79, "HISS": 1.16, "TASK": 0.08, "r²SCAN": 0.13}, "against amorphous InGaZn₄O₇": {"in the gap": ["HSE06", "HISS", "TASK", "r²SCAN"]}, "in_HSE06": {"both_charges_can_be_the_lowest": false, "mass_weighted_distortion_angstrom_root_u": 11.7, "note": "The two charges differ in their bonds, so the distortion and any relaxation energy include that rebonding, which may have a barrier.", "note_on_the_distortion": "Its largest move is Zn38's, about 6 Å from the defect, and may be a rearrangement of the stack's own. The atoms within 5 Å of the defect give 6.2 Å√u.", "from the edges of amorphous InGaZn₄O₇, eV": {"over_valence": 0.79, "under_conduction": 1.69}, "from the edges of amorphous Al₂O₃, eV": {"over_valence": 0.58, "under_conduction": 4.86}, "at the fixed atoms of charge −1": {"vertical_level_eV": 2.98, "relaxation_energy_eV": 2.19}, "eV in a cell of twice the area": 0.96}}], "U = E(q+1) + E(q−1) − 2E(q), in eV, by q": {"−1": {"HSE06": -1.6, "HISS": -1.77, "TASK": -1.22, "r²SCAN": -1.1}}, "charge_states": [{"charge": "0", "formation_energy_eV": {"HSE06": 1.01, "HISS": 0.95, "r²SCAN": 0.81}, "in_HSE06": {"net_spin_moment_mu_B": 0, "atoms": [{"atom": "O274", "bonds_angstrom": {"Ga8": 1.81, "Zn63": 1.974, "Zn48": 2.033, "In22": 2.296}, "bond_angles_degrees": [86.7, 90.0, 94.6, 105.6, 108.0, 160.9], "iao_charge": -1.04}, {"atom": "Ga8", "bonds_angstrom": {"O91": 1.796, "O274": 1.81, "O78": 1.833, "O249": 1.919}, "bond_angles_degrees": [96.9, 105.2, 106.2, 109.8, 116.0, 121.0], "iao_charge": 0.97, "iao_charge_in_the_clean_stack": 0.93}, {"atom": "O96", "bonds_angstrom": {"O249": 1.452, "Zn63": 2.124, "In14": 2.211}, "bond_angles_degrees": [106.7, 109.5, 112.6], "iao_charge": -0.56, "iao_charge_in_the_clean_stack": -1.04}, {"atom": "Ga9", "bonds_angstrom": {"O247": 1.781, "O258": 1.825, "O77": 1.855, "O237": 1.912}, "bond_angles_degrees": [94.8, 98.3, 107.1, 107.5, 119.5, 128.3], "iao_charge": 1.08, "iao_charge_in_the_clean_stack": 1.06}, {"atom": "O104", "bonds_angstrom": {"Al186": 1.72, "Zn38": 1.855, "Zn24": 2.124}, "bond_angles_degrees": [94.4, 112.5, 145.3], "iao_charge": -1.12, "iao_charge_in_the_clean_stack": -1.06}, {"atom": "In22", "bonds_angstrom": {"O91": 2.103, "O111": 2.12, "O197": 2.135, "O122": 2.147, "O202": 2.189, "O274": 2.296}, "iao_charge": 1.14, "iao_charge_in_the_clean_stack": 1.14}, {"atom": "Zn48", "bonds_angstrom": {"O142": 1.925, "O94": 1.975, "O269": 1.99, "O274": 2.033}, "bond_angles_degrees": [92.4, 93.9, 104.4, 105.0, 105.7, 146.0], "iao_charge": 1.52, "iao_charge_in_the_clean_stack": 1.52}, {"atom": "Zn63", "bonds_angstrom": {"O258": 1.939, "O274": 1.974, "O202": 2.057, "O96": 2.124, "O142": 2.287}, "iao_charge": 1.51, "iao_charge_in_the_clean_stack": 1.51}], "new_bonds_angstrom": {"Ga8–O274": 1.81, "In14–O96": 2.21, "In22–O274": 2.3, "Zn40–O136": 2.3, "Zn48–O274": 2.03, "Zn63–O274": 1.97, "O96–O249": 1.45}, "broken_bonds_angstrom": {"Ga8–O96": 2.63, "Ga9–O104": 2.63, "In22–O96": 3.81, "Zn48–O96": 3.98, "Zn63–O128": 2.6}, "largest_move_of_a_host_atom_angstrom": {"within 5 Å": 2.96, "beyond": 0.25}, "included_correction_for_periodic_images_eV": 0.0, "near_atoms_angstrom": {"O274": [0.0, 0.0, 0.0], "Ga8": [0.06, -1.6, -0.85], "Zn63": [-1.48, 1.0, -0.84], "Zn48": [-1.2, -0.2, 1.63], "In22": [1.6, 0.82, -1.43], "O91": [1.16, -1.1, -2.17], "O202": [-0.1, 2.13, -1.85], "O245": [1.79, -1.28, 1.83], "O94": [0.02, 0.86, 2.76], "O142": [-2.83, -0.19, 0.59], "O249": [-1.66, -1.82, -1.68], "O96": [-1.86, -0.51, -2.28], "O78": [0.52, -3.13, 0.04], "O269": [-0.97, -2.09, 2.19], "Al163": [1.62, 0.13, 2.88], "O197": [2.23, 2.5, -0.27], "O258": [-2.47, 2.47, -0.06], "O122": [3.51, 0.04, -0.83], "O247": [-1.12, 3.45, 2.33], "O111": [2.6, 1.54, -3.15], "Ga9": [-2.05, 3.97, 0.9], "Zn38": [-2.54, -3.51, 1.76], "O237": [-0.56, 4.79, 0.03], "In14": [-3.94, -0.22, -2.99], "Zn24": [0.26, 4.93, 2.08], "O104": [-1.51, -4.93, 2.38], "O77": [-3.71, 4.79, 0.85], "Al186": [-1.41, -4.96, 4.1]}}, "change of HSE06's formation energy in a cell of twice the area, eV": 0.01, "higher_forms_without_the_electronic_search": {"r²SCAN": [{"eV_higher": 0.59, "net_spin_moment_mu_B": 0, "new_bonds_angstrom": {"In15–O203": 2.36, "In22–O274": 2.2, "Zn48–O87": 2.24, "O96–O274": 1.48, "Al163–O274": 2.08}, "broken_bonds_angstrom": {"In22–O96": 2.88, "Al149–O257": 2.87, "Al168–O222": 2.82}}, {"eV_higher": 0.66, "net_spin_moment_mu_B": 0, "new_bonds_angstrom": {"In22–O274": 2.18, "Zn48–O87": 2.29, "O96–O274": 1.47, "Al163–O274": 2.1}, "broken_bonds_angstrom": {"In22–O96": 2.87, "Al149–O257": 2.74}}, {"eV_higher": 0.76, "net_spin_moment_mu_B": 0, "new_bonds_angstrom": {"In15–O203": 2.4, "In22–O274": 2.27, "Zn63–O247": 2.26, "Zn63–O274": 2.04, "O96–O274": 1.51, "O142–Al166": 2.05, "Al163–O274": 2.27}, "broken_bonds_angstrom": {"In22–O96": 3.03, "Zn63–O128": 3.53, "Al149–O257": 2.7, "Al168–O222": 2.96}}, {"eV_higher": 0.8, "net_spin_moment_mu_B": 0, "new_bonds_angstrom": {"In15–O274": 2.28, "Zn34–O143": 2.29, "Al185–O274": 1.87, "O203–O274": 1.53}, "broken_bonds_angstrom": {"Ga9–O104": 2.48, "Zn34–O203": 2.31, "Al168–O222": 2.7}}, {"eV_higher": 0.91, "net_spin_moment_mu_B": 0, "new_bonds_angstrom": {"O94–O274": 1.51, "Al157–O274": 2.03, "Al163–O274": 1.78}, "broken_bonds_angstrom": {"O94–Al163": 2.37}}]}}, {"charge": "−1", "formation_energy_eV": {"HSE06": 3.4, "HISS": 3.88, "r²SCAN": 2.03}, "in_HSE06": {"net_spin_moment_mu_B": 1, "atoms": [{"atom": "O274", "bonds_angstrom": {"Zn63": 1.988, "Al163": 2.012, "In22": 2.222}, "bond_angles_degrees": [93.0, 121.9, 142.0], "iao_charge": -0.69}, {"atom": "O96", "bonds_angstrom": {"Ga8": 1.793, "Zn63": 1.917, "Zn48": 1.975}, "bond_angles_degrees": [99.8, 129.5, 130.0], "iao_charge": -0.97, "iao_charge_in_the_clean_stack": -1.04}, {"atom": "In22", "bonds_angstrom": {"O91": 2.096, "O111": 2.109, "O122": 2.111, "O202": 2.19, "O197": 2.212, "O274": 2.222}, "iao_charge": 1.1, "iao_charge_in_the_clean_stack": 1.14}, {"atom": "Zn63", "bonds_angstrom": {"O258": 1.878, "O96": 1.917, "O274": 1.988, "O202": 2.008}, "bond_angles_degrees": [70.6, 88.3, 107.9, 110.8, 114.4, 158.5], "iao_charge": 1.54, "iao_charge_in_the_clean_stack": 1.51}, {"atom": "O128", "bonds_angstrom": {"Ga10": 1.851, "Zn27": 1.927, "In14": 2.04}, "bond_angles_degrees": [112.0, 113.9, 133.9], "iao_charge": -0.98, "iao_charge_in_the_clean_stack": -1.02}, {"atom": "O142", "bonds_angstrom": {"Zn48": 1.928, "Zn62": 1.946, "Al166": 1.986, "Zn45": 1.997}, "bond_angles_degrees": [92.6, 103.1, 107.3, 107.9, 115.3, 127.0], "iao_charge": -1.24, "iao_charge_in_the_clean_stack": -1.35}, {"atom": "Al149", "bonds_angstrom": {"O262": 1.785, "O216": 1.813, "O232": 1.825, "O228": 1.839, "O101": 2.005}, "iao_charge": 1.32, "iao_charge_in_the_clean_stack": 1.3}, {"atom": "O257", "bonds_angstrom": {"Al161": 1.726, "Al163": 1.795}, "bond_angles_degrees": [127.4], "iao_charge": -0.94, "iao_charge_in_the_clean_stack": -0.91}], "new_bonds_angstrom": {"In15–O203": 2.37, "In22–O274": 2.22, "Zn63–O274": 1.99, "O142–Al166": 1.99, "Al163–O274": 2.01}, "broken_bonds_angstrom": {"In22–O96": 3.26, "Zn63–O128": 3.35, "Zn63–O142": 3.73, "Al149–O257": 2.89, "Al168–O222": 2.99}, "largest_move_of_a_host_atom_angstrom": {"within 5 Å": 1.17, "beyond": 0.74}, "hirshfeld_spins": {"O274": 0.59, "O96": 0.3}, "hyperfine_couplings_MHz": [{"atom": "O274", "isotope": "O-17", "isotropic": -60.7, "principal_values": [-263.1, 39.6, 41.4]}, {"atom": "O96", "isotope": "O-17", "isotropic": -70.8, "principal_values": [-180.4, -16.3, -15.7]}, {"atom": "Zn63", "isotope": "Zn-67", "isotropic": -33.8, "principal_values": [-36.2, -33.7, -31.5]}, {"atom": "O116", "isotope": "O-17", "isotropic": -11.2, "principal_values": [-20.9, -6.5, -6.4]}], "localised_orbitals": [{"eV": 2.67, "spin": "down", "filling": 0.0, "share_on_the_near_atoms": 0.9, "largest_shares": {"O274": 0.52, "O96": 0.27}}], "included_correction_for_periodic_images_eV": 0.05, "near_atoms_angstrom": {"O96": [-0.77, -0.21, 0.25], "O274": [1.06, 1.05, 0.66], "Ga8": [-0.32, -1.45, -0.96], "Zn63": [-0.73, 1.7, 0.1], "In22": [1.79, 0.9, -1.44], "O91": [0.95, -0.89, -2.11], "Zn48": [-1.72, -0.39, 1.97], "O245": [1.73, -1.28, 1.77], "O202": [0.09, 2.27, -1.65], "Al163": [1.4, 0.33, 2.51], "O94": [-0.34, 0.74, 2.83], "O78": [0.42, -2.98, -0.07], "O249": [-1.94, -1.67, -1.81], "O269": [-0.98, -2.3, 2.32], "O258": [-2.41, 2.53, 0.24], "O142": [-3.48, -0.56, 1.21], "O122": [3.63, 0.05, -0.86], "Zn45": [-3.36, -1.9, -0.27], "O197": [2.8, 2.71, -0.66], "Zn27": [-1.02, 1.99, -3.27], "O128": [-2.71, 1.37, -2.58], "Ga10": [-3.42, 2.46, -1.27], "O111": [2.69, 1.54, -3.23], "O257": [1.87, 0.03, 4.21], "In14": [-3.84, -0.3, -2.89], "Zn62": [-4.78, 0.86, 0.94], "O101": [0.79, -2.79, 4.07], "Al166": [-4.53, -1.38, 2.68], "Al161": [0.83, -0.07, 5.58], "O228": [3.22, -3.38, 4.02], "Al149": [2.29, -2.57, 5.39], "O262": [1.32, -1.53, 6.46], "O216": [1.87, -4.26, 5.9], "O232": [3.84, -2.3, 6.31]}}, "change of HSE06's formation energy in a cell of twice the area, eV": 0.12}, {"charge": "−2", "formation_energy_eV": {"HSE06": 4.19, "HISS": 5.05, "r²SCAN": 2.16}, "in_HSE06": {"net_spin_moment_mu_B": 0, "atoms": [{"atom": "O274", "bonds_angstrom": {"Al185": 1.872, "Zn63": 1.946, "Al163": 2.008, "In22": 2.176}, "bond_angles_degrees": [94.0, 94.5, 96.9, 106.7, 131.1, 139.9], "iao_charge": -0.98}, {"atom": "In22", "bonds_angstrom": {"O111": 2.103, "O91": 2.104, "O122": 2.13, "O274": 2.176, "O202": 2.191, "O197": 2.247}, "iao_charge": 1.09, "iao_charge_in_the_clean_stack": 1.14}, {"atom": "O96", "bonds_angstrom": {"Ga8": 1.765, "Zn63": 1.916, "Zn48": 1.967}, "bond_angles_degrees": [96.6, 121.5, 132.9], "iao_charge": -1.14, "iao_charge_in_the_clean_stack": -1.04}, {"atom": "Zn38", "bonds_angstrom": {"O104": 1.831, "O118": 1.9, "O102": 1.975}, "bond_angles_degrees": [103.0, 103.7, 151.9], "iao_charge": 1.51, "iao_charge_in_the_clean_stack": 1.51}, {"atom": "O269", "bonds_angstrom": {"Al192": 1.758, "Al146": 1.77, "Zn48": 1.97}, "bond_angles_degrees": [104.4, 110.0, 126.7], "iao_charge": -1.05, "iao_charge_in_the_clean_stack": -1.08}, {"atom": "Zn45", "bonds_angstrom": {"O142": 1.936, "O219": 1.96, "O102": 2.043, "O249": 2.058}, "bond_angles_degrees": [87.2, 90.5, 105.8, 113.3, 116.3, 137.7], "iao_charge": 1.5, "iao_charge_in_the_clean_stack": 1.49}, {"atom": "O118", "bonds_angstrom": {"Al166": 1.849, "Zn38": 1.9, "Al168": 2.014, "Zn52": 2.015}, "bond_angles_degrees": [94.1, 94.9, 103.5, 113.9, 115.6, 131.6], "iao_charge": -1.1, "iao_charge_in_the_clean_stack": -1.18}, {"atom": "Zn63", "bonds_angstrom": {"O96": 1.916, "O258": 1.943, "O274": 1.946, "O202": 2.147}, "bond_angles_degrees": [84.5, 96.5, 100.1, 101.2, 110.0, 156.8], "iao_charge": 1.53, "iao_charge_in_the_clean_stack": 1.51}], "new_bonds_angstrom": {"Ga5–O197": 2.04, "In15–O203": 2.33, "In22–O274": 2.18, "Zn48–O87": 2.21, "Zn63–O274": 1.95, "O118–Al168": 2.01, "O142–Al166": 1.88, "Al163–O274": 2.01, "Al185–O274": 1.87}, "broken_bonds_angstrom": {"In22–O96": 3.57, "Zn38–O269": 3.16, "Zn45–O118": 3.16, "Zn63–O128": 3.6, "Zn63–O142": 3.92, "O101–Al146": 2.52, "Al149–O257": 3.02, "Al168–O222": 3.25}, "largest_move_of_a_host_atom_angstrom": {"within 5 Å": 1.27, "beyond": 1.26}, "included_correction_for_periodic_images_eV": 0.24, "near_atoms_angstrom": {"O96": [-1.18, -0.31, 0.13], "Zn63": [-0.65, 1.52, 0.27], "Ga8": [-0.41, -1.41, -1.01], "O274": [1.25, 1.29, 0.64], "O91": [0.91, -0.86, -2.12], "In22": [1.77, 0.94, -1.44], "O245": [1.72, -1.2, 1.65], "Zn48": [-1.79, -0.52, 1.98], "O202": [0.02, 2.25, -1.63], "O94": [-0.39, 0.87, 2.61], "Al163": [1.39, 0.4, 2.43], "O78": [0.35, -2.97, -0.13], "Al146": [0.76, -2.66, 1.73], "O249": [-1.95, -1.77, -1.97], "O269": [-0.78, -2.15, 2.43], "O258": [-2.37, 2.43, 0.26], "O122": [3.63, 0.08, -0.87], "Al185": [2.6, 2.54, 1.0], "Zn45": [-3.27, -1.85, -0.39], "O142": [-3.63, -0.84, 1.22], "O197": [2.77, 2.83, -0.78], "O111": [2.64, 1.51, -3.27], "Al192": [-0.67, -2.13, 4.18], "O102": [-2.87, -3.84, -0.14], "O219": [-4.71, -1.76, -1.71], "Zn38": [-3.21, -4.06, 1.79], "Al166": [-4.57, -1.37, 2.76], "O104": [-1.69, -4.89, 2.39], "O118": [-4.8, -3.07, 2.08], "Zn52": [4.93, -3.79, 0.7], "Al168": [5.1, -3.72, 3.64]}}, "change of HSE06's formation energy in a cell of twice the area, eV": 0.29, "higher_forms_without_the_electronic_search": {"r²SCAN": [{"eV_higher": 0.08, "net_spin_moment_mu_B": 0, "new_bonds_angstrom": {"Ga5–O197": 2.09, "In15–O203": 2.35, "In22–O274": 2.21, "Zn63–O274": 1.95, "O142–Al166": 1.93, "Al163–O274": 2.02, "Al185–O274": 1.88}, "broken_bonds_angstrom": {"In22–O96": 3.5, "Zn45–O118": 2.77, "Zn63–O128": 3.53, "O101–Al146": 2.47, "Al149–O257": 2.94, "Al168–O222": 3.06}}, {"eV_higher": 0.58, "net_spin_moment_mu_B": 0, "new_bonds_angstrom": {"Ga4–O203": 2.01, "In15–O274": 2.32, "Zn23–O197": 2.14, "Zn24–O274": 1.94, "Zn34–O274": 2.03, "Al162–O203": 1.87, "Al185–O274": 1.78}, "broken_bonds_angstrom": {"Zn23–O138": 2.86, "Zn24–O203": 4.04, "Zn64–O90": 2.58}}, {"eV_higher": 0.76, "net_spin_moment_mu_B": 0, "new_bonds_angstrom": {"Zn63–O274": 2.0, "Al157–O274": 1.87, "Al185–O274": 1.78, "Al186–O247": 1.91}, "broken_bonds_angstrom": {"Zn24–O247": 2.66, "Zn63–O128": 3.23, "Al176–O229": 2.45, "Al185–O248": 3.24}}]}}], "charges_tried_and_not_held": {"HSE06": {"+1": "the charge or a change of bonds went elsewhere in the stack"}, "r²SCAN": {"+1": "a hole lay in the stack's own filled states, wholly or in part"}}, "agreement_of_the_functionals": {"formation_energies_of_one_sign": "3 of 3"}, "run_times": ["r²SCAN relaxation in our DFT code, 24 runs (273 to 274 atoms): 41 to 1,036 s each on 16 vCPUs (AMD EPYC, Intel Xeon, Intel Xeon 6975P-C).", "search of the defect's forms with the learned potential PET-MAD, 2 runs (274 atoms): 682 to 826 s each on 16 vCPUs (AMD EPYC).", "r²SCAN single point with a search for lower states in our DFT code, 5 runs (273 to 274 atoms): 156 to 773 s each on 16 vCPUs (AMD EPYC, Intel Xeon).", "r²SCAN rough single points on the proposed forms in our DFT code, 8 runs (274 atoms): 151 to 400 s each on 16 vCPUs (AMD EPYC, AMD EPYC 9755, Intel Xeon, Intel Xeon 6975P-C).", "relaxations with a learned potential, and not DFT, 6 runs (274 atoms): 10 to 21 s each on one shared H100.", "HSE06 relaxation in our DFT code, 3 runs (273 to 274 atoms): 400 to 768 s each on 16 vCPUs (AMD EPYC, AMD EPYC 9755, Intel Xeon 6975P-C).", "HSE06 single point with a search for lower states in our DFT code, 5 runs (273 to 274 atoms): 607 to 2,182 s each on 32 vCPUs (AMD EPYC, Intel Xeon).", "HSE06 relaxation in our DFT code, 3 runs (274 atoms): 570 to 1,995 s each on 32 vCPUs (AMD EPYC).", "HISS single point with a search for lower states in our DFT code, 4 runs (273 to 274 atoms): 625 to 1,014 s each on 32 vCPUs (AMD EPYC).", "TASK single point with a search for lower states in our DFT code, 4 runs (273 to 274 atoms): 135 to 354 s each on 16 vCPUs (AMD EPYC, Intel Xeon, Intel Xeon 6975P-C).", "HSE06 relaxation in our DFT code (546 atoms): 30 s on one H200.", "HSE06 relaxation in our DFT code, 3 runs (547 atoms): 53 to 107 s each on one H100."]}